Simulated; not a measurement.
{"formula": "MgZn2N2", "space_group": "P-3m1", "property": "large polarons", "method": {"name": "r²SCAN, by Fröhlich's model and Feynman's solution of it, from the band masses, the Born charges and the vibrations at Γ", "program": "dft", "known_error": "In our tests on six simple semiconductors and halides, the electrons' coupling lay within 20% of the value that follows from measurements in five (listed by Devreese, arXiv:cond-mat/0004497) and was half of it in CuCl (whose measured phonon we took from memory), and holes, edges of d or f bands and compounds of Pb, Bi or Po weren't tested."}, "notes": ["Masses are in electron masses, at the polar phonons' energy from each band edge, and α is the Fröhlich coupling. The model leaves out short-range forces, which can trap a carrier whatever its α."], "caution": "Some of these results are doubtful; see the notes after them.", "values": {"electron_frohlich_coupling": 0.515, "electron_polaron_binding_meV": 31, "electron_polaron_mass_m_e": 0.13, "hole_frohlich_coupling": 1.47, "hole_polaron_binding_meV": 90, "hole_polaron_mass_m_e": 1.6, "mean_longitudinal_polar_phonon_meV": 60}, "structure": {"cell": {"a": 3.309, "c": 5.728}, "sites": [["Mg", "1a", 0, 0, 0], ["Zn", "2d", "1/3", "2/3", 0.3478], ["N", "2d", "1/3", "2/3", 0.7664]], "relaxed_in": "r²SCAN", "starting_structure": "a calculated one from the Alexandria database"}, "ground_state": {"method": "r²SCAN", "program": "dft", "energy_above_hull_meV_per_atom": null, "magnetic_order": "none"}, "notes_on_the_results": {"notes": ["ε∞ is 7.22 and ε₀ is 31.5, and 1/ε∞ − 1/ε₀, as a mean over directions, is 0.102. The longitudinal polar modes that screen most lie between 32 and 76 meV.", "Electrons, at Γ: the conductivity mass is 0.12, and α uses ⟨√m⟩² = 0.11. Summed over the polar modes, α is 0.51, and with a mean phonon of 60 meV the length √(ħ/2mω) is 24.0 Å. The polaron is bound by 31.3 meV, and its mass is 0.13.", "Holes, at Γ: the conductivity mass is 1.1, and α uses ⟨√m⟩² = 0.86, over 2 bands. Summed over the polar modes, α is 1.47, and with a mean phonon of 60 meV the length √(ħ/2mω) is 8.6 Å. The polaron is bound by 90.0 meV, and its mass is 1.6. With the band's anisotropy, the coupling adds to the polaron's mass, to first order, as α = 1.78 would in a round band. By direction and band, the masses run from about 0.10 to 3.3 or more, so one mass stands for them only roughly.", "Each band within 0.12 eV of an edge is calculated out to 0.4 Å⁻¹ from it, and interpolated smoothly between the calculated directions. The conductivity mass is from the carriers' mean squared speed in those bands, by Boltzmann's weights. Their kT is set to two fifths of the phonons' energy, so that a parabolic band's current would be carried at that energy.", "For the coupling and the range of masses, a band is taken as a parabola in each direction, which understates α and the polaron's mass where it flattens further out. Where it doesn't reach the phonons' energy, the parabola is fitted where it comes nearest to that, and is rough. In the coupling, a split-off band counts by its Boltzmann factor at 300 K, or is left out if it's over 0.04 eV away and flat in some direction. A polaron's mass is the conductivity mass times the factor that Feynman's whole solution gives for the ellipsoid that best fits its band.", "With so narrow a calculated gap, ε∞ and a light band's mass can be far off, and the polarons' values with them.", "The remaining notes are on the crystal's structure and ground state.", "At its size, the gap in r²SCAN is typically 20 to 40% too narrow, by our tests, and can be under half the real one."]}, "run_times": {"this_property": ["r²SCAN DFPT Γ-point phonons, permittivity and Born charges with their ground state (5 atoms, 847 k-points, 4,000-point k-mesh for the field's response in a reduced basis): 4.0 min on 16 vCPUs (AMD EPYC).", "r²SCAN single point with band energies (5 atoms, 450 k-points, bands at 56 k-points): 2 s on 4 vCPUs (AMD EPYC).", "Together these used 65 vCPU-minutes."]}}